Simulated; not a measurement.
{"formula": "Ti3SiC2", "space_group": "P6_3/mmc", "property": "sound speeds, the Debye temperature, and rough estimates of the thermal conductivity", "method": {"name": "Christoffel's equation for sound, starting from the crystal as relaxed in r²SCAN+rVV10", "program": "dft", "run_in": "r²SCAN+rVV10", "by_quantity": ["Debye temperature, longitudinal speed of sound, transverse speed of sound: r²SCAN+rVV10, from the elastic constants"], "in_general": "The elastic constants, from strained cells in the ground state's own method, give the speeds and the Debye temperature. Cahill's model gives the conductivity of a glass, and Slack's formula a rough one for the crystal, with no scattering calculated and the anharmonicity guessed from Poisson's ratio. In our test on 51 measured crystals, with r²SCAN's elastic constants, Slack's was typically off by a factor of 2.6, either way. The ground state's own program gives the stresses. Our own scripts fit the elastic constants to them, and apply the published formulas."}, "structure": {"cell": {"a": 3.062, "c": 17.652}, "sites": [["Ti", "2a", 0, 0, 0], ["Ti", "4f", "1/3", "2/3", 0.135], ["Si", "2b", 0, 0, 0.25], ["C", "4f", "1/3", "2/3", 0.5725]], "relaxed_in": "r²SCAN+rVV10", "starting_structure": "a measured one from the Crystallography Open Database"}, "values": {"longitudinal_sound_speed_of_a_polycrystal_in_km/s": 9.36, "shear_sound_speed_of_a_polycrystal_in_km/s": 5.76, "Debye_mean_of_the_sound_speeds_in_km/s": 6.36, "highest_sound_speed_in_any_direction_in_km/s": 9.49, "lowest_sound_speed_in_any_direction_in_km/s": 5.52, "acoustic_impedance_of_a_polycrystal_in_MRayl": 42.5, "Debye_temperature_from_the_elastic_constants_in_K": 828, "least_lattice_thermal_conductivity_at_300_K_by_Cahill's_model_in_W/(m_K)": 1.53, "lattice_thermal_conductivity_at_300_K_by_Slack's_formula_in_W/(m_K)": null}, "notes_on_the_results": {"notes": ["Sound, from the elastic constants by the DFT code's r²SCAN+rVV10: in a polycrystal 9.36 km/s lengthwise and 5.76 in shear, from a bulk modulus of 197 GPa, a shear modulus of 151 GPa and a density of 4.54 g/cm³. Its acoustic impedance is 42.5 MRayl.", "The three waves' speeds in km/s are 9.25, 5.98 and 5.71 along a; 9.15, 5.98 and 5.98 along c. Over all directions they range from 5.52 to 9.49.", "Debye temperature: 828 K, from a mean speed of 6.36 km/s, which is over the single crystal's directions and weights the slowest waves most.", "Cahill's model gives 1.53 W/(m K) at 300 K for the conductivity that its lattice would have as a glass, which is roughly the least that it could have.", "In r²SCAN+rVV10 it is a metal, whose electrons carry and scatter heat, so Slack's estimate is left out."]}, "run_times": {"this_calculation": ["r²SCAN+rVV10 relaxation in a fixed cell for the elastic constants, 4 runs (12 atoms, 1,936 k-points): from 27 s (4 steps) to 2.0 min (5 steps) on 16 vCPUs, summing to 5.6 min."]}}